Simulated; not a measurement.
{"formula": "CaAs2O6", "space_group": "P6_3/mcm", "property": "band gap", "method": {"name": "HSE06, without phonons or spin–orbit coupling, but for the values that name the coupling", "program": "dft", "known_error": "In our tests on crystals other than halides to which it gave 4 to 6 eV, HSE06 missed 14 measured band gaps by 0.4 eV on average, nearly always too narrow, and 28 edges of absorption by as much, either way."}, "structure": {"cell": {"a": 4.831, "c": 10.293}, "sites": [["Ca", "2a", 0, 0, 0.25], ["As", "4d", "1/3", "2/3", 0], ["O", "12k", 0.3762, 0, 0.1]], "relaxed_in": "r²SCAN", "starting_structure": "a guess, made by putting other elements into another crystal's structure, and relaxing or resizing it with learned potentials"}, "values": {"band_gap_eV": 5.65, "gap_type": "indirect", "valence_top_at": "K", "conduction_bottom_at": "Γ", "least_direct_gap_eV": 5.95, "least_direct_gap_at": "Γ", "band_gap_with_spin_orbit_eV": 5.65}, "ground_state": {"method": "r²SCAN", "program": "dft", "energy_above_hull_meV_per_atom": 6, "band_gap_eV": 4.43, "magnetic_order": "none"}, "notes_on_the_results": {"notes": ["Spin–orbit coupling doesn't change the gap in r²SCAN on this structure, and so is taken not to change HSE06's.", "The remaining notes are on the crystal's structure and ground state.", "The crystal lies 6 meV per atom above another structure of this formula, one from the Materials Project in space group P-31m."]}, "run_times": {"this_property": ["HSE06 single point with band energies (18 atoms, 32 k-points, bands at 2 k-points): 15 s on 16 vCPUs (AMD EPYC).", "r²SCAN+SOC single point with band energies (18 atoms, 75 k-points, with a search for the band edges over many further k-points): 9 s on 16 vCPUs (AMD EPYC).", "Together these used 6.4 vCPU-minutes.", "Of these, the runs added for a study of the band edges with spin–orbit coupling (methods run: r²SCAN+SOC) used 2.4 vCPU-minutes.", "A calculation may also rest on runs that weren't added for it."]}}